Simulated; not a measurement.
{"formula": "MgTiO3", "space_group": "R-3", "property": "point defect", "of": {"defect": "Nb on Ti's site"}, "method": {"name": "r²SCAN supercell at one k-point, searched from several starting structures in PBEsol, relaxed in VASP, given its energies by single points in our DFT code, corrected for its size, and set against HSE06's band edges", "program": "VASP 6.6.1 for the supercells' structures, with our DFT code for their energies, our DFT code for the band edges and the permittivity, our DFT code for the search for higher spins, and pydefect 0.10.1 for the correction", "known_error": "Twenty donors' levels were 0.15 eV from measured ones on average, but the seven deeper than 0.1 eV were 0.4 off and the worst 1.4; formation energies were 0.5 eV off for Schottky and Frenkel pairs, nearly all in halides, and a like calculation of neutral oxygen vacancies was 0.8 eV off. All those tests but the oxygen vacancies' had VASP's energies for the supercells, and not our DFT code's. For those energies the cells weren't relaxed again in our DFT code, which would usually change the energies only slightly. A capture's relaxation and emission peak are more sensitive to that."}, "notes": ["Charges from +1 to −1 were calculated, in a supercell of 80 atoms whose images lie 10.1 Å apart. There, at one mean-value k-point, away from Γ, VASP relaxed eight defect structures with PBEsol, and then, with r²SCAN, the best at each charge that the defect held. A relaxation stops, often at its first step in the second functional, once it is predicted to gain under 4 meV more in the first or 8 meV in the second, and that gain is counted. One that runs out of steps may have up to 50 meV left. The size correction (after Kumagai and Oba) uses a static permittivity of 12 to 21 by axis.", "Where Nb has a partly filled d or f shell, its levels are less sure, since r²SCAN misplaces such a shell.", "The remaining notes are on the crystal's structure and ground state.", "In a wide-gap oxide of Ti, V, Nb, Ta, Mo or W, the gap in r²SCAN is typically 0 to 15% below the measured edge of absorption, by our tests."], "caution": "Some of these results are doubtful; see the notes after them.", "structure": {"cell": {"a": 5.054, "c": 13.879}, "sites": [["Mg", "6c", 0, 0, 0.1454], ["Ti", "6c", 0, 0, 0.356], ["O", "18f", 0.0177, 0.3717, 0.92]], "relaxed_in": "r²SCAN", "starting_structure": "a measured one from the Crystallography Open Database"}, "values": {"host_band_gap_eV": 5.31, "stable_charges": [1, 0, -1], "transition_levels": [{"charges": "+1/0", "above_valence_band_eV": 4.52, "below_conduction_band_eV": 0.79}, {"charges": "0/-1", "above_valence_band_eV": 4.96, "below_conduction_band_eV": 0.35}], "formation_energy_with_fermi_level_at_valence_band_top_eV": {"+1": -3.86, "0": 0.66, "-1": 5.61}, "formation_energy_with_fermi_level_in_mid_gap_eV": -1.21, "growth_for_these_energies": {"favours_the_defect": "most", "chemical_potentials_from_elements_at_0_K_eV": {"Nb": -0.86, "Ti": -2.5}, "in_equilibrium_with": ["solid MgNb₂O₄ from our own calculations", "solid Mg₄Nb₂O₉ from the Materials Project", "solid MgNb₂O₆ from the Materials Project"]}, "unpaired_electrons": {"+1": 0, "0": 1, "-1": null}, "capture_of_a_carrier": {"charge_before": 0, "captures": "hole", "zero_phonon_line_eV": 4.52, "relaxation_energy_eV": 0.96, "mean_phonon_energy_meV": 72, "huang_rhys_factor": 13.3, "classical_barrier_to_nonradiative_capture_eV": 3.31, "emission_peak_if_radiative_eV": 3.56, "emission_width_at_300_K_eV": 0.66}}, "ground_state": {"method": "r²SCAN", "program": "our DFT code", "energy_above_hull_meV_per_atom": 0, "magnetic_order": "none"}, "notes_on_the_results": {"notes": ["Aligned by the mean electrostatic potential, HSE06's valence-band top lies 0.72 eV below r²SCAN's, and its conduction-band bottom 0.56 eV above r²SCAN's, whose gap is 4.03 eV with the supercell's settings. Unless it is said below, a deep level stays put while those edges move, so its depth changes by that edge's shift.", "The formation energies and levels are from single points in our DFT code with r²SCAN, at the same k-point, on the structures that VASP relaxed: the perfect cell's and the defect's at charges of +1, 0 and −1. The elements' energies are our DFT code's too, as the chemical potentials are. The structures, the spins, the orbitals that decide which states count and the relaxation that follows a capture are VASP's. So are r²SCAN's own gap and band edges above, and the energy by which the perfect crystal traps a carrier, which therefore compares only roughly with the energies here.", "At a charge of +1, it has 6 O at 1.92 to 2.11 Å, where Ti had 6 O at 1.86 to 2.10 Å. At a charge of 0, with one unpaired electron and 80% of the atoms' spin on one Nb and one Ti, it has 6 O at 1.93 to 2.18 Å, where Ti had 6 O at 1.86 to 2.10 Å. At a charge of −1, it has 6 O at 1.94 to 2.22 Å, where Ti had 6 O at 1.86 to 2.10 Å.", "Where a closed shell's last filled and first empty orbitals lay close in energy and were at least partly localised, our DFT code relaxed it in r²SCAN both without spin and as a triplet. For the charge of −1, where they lay 0.28 eV apart, the triplet lies 0.38 eV higher than the closed shell once the spread carriers have moved with the band edges (0.17 eV lower before). So the spin at −1 is unsure in r²SCAN. No state with opposed spins and no net moment was sought.", "At a charge of 0 the defect can capture a hole from the valence-band top, which frees 4.52 eV. The atoms then move, by 1.6 amu^½ Å in mass-weighted distance, and give 0.96 eV to phonons, so the emission peaks at 3.56 eV. Of that relaxation, 0.36 eV is the correction for the cell's size, mostly for the ions' polarisation beyond it. The motion and its forces are only those within the cell. By the forces that set off that motion, the phonons' mean energy is 72 meV, and so the Huang–Rhys factor is 13. That makes the band 0.62 eV wide at half its height in the cold, and 0.66 eV at 300 K. The two states' parabolas cross 3.3 eV up, which is the classical barrier to capture without light. Any error in HSE06's gap passes into these energies. Stiff modes rule the phonons' mean energy, so the Huang–Rhys factor is a lower bound. The hole is taken from its band's edge, though by this method it first traps itself in this crystal, by 0.70 eV, which would lower the zero-phonon line by as much. In our tests in GaN, this method's emission peaks were 0.15 to 0.9 eV too low.", "O₂ is taken as no richer than at 1000 K and 1 bar, and all else is at 0 K. With the Fermi level less than 3.86 eV above the valence-band top its energy is below zero, so it would form until it had pushed the Fermi level back.", "The level (0/−1) lies inside r²SCAN's own conduction band, and would leave the gap if it moved with that edge to HSE06's. By this method, the last electron at a charge of −1 is bound hardly more deeply, if at all, than one that traps itself in the perfect crystal, which gains 0.71 eV with its self-interaction avoided. So it may belong or pass to the host, and that charge may not be stable. Only the nearest neighbours are listed, so longer bonds may be left out. In such a compound of Ti, HSE06's gap may be too wide as well as too narrow, and the levels' depths err with it. The edges' error also passes into the formation energies of charged states, and of those with a shallow or localised carrier."]}, "run_times": {"this_property": ["Our DFT code, r²SCAN single point, 5 runs: from 4 s (10 atoms, 98 k-points) to 78 s (80 atoms, 1 k-point, spin-polarised) on 4 vCPUs, summing to 4.0 min.", "Our DFT code, HSE06 single point with band energies (10 atoms, 4×4×4 k-mesh, bands at 4 k-points): 26 s on 16 vCPUs (AMD EPYC).", "Our DFT code, r²SCAN single point with band energies (10 atoms, 6×6×6 k-mesh, bands at 4 k-points): 7 s on 4 vCPUs (AMD EPYC).", "Our DFT code, r²SCAN DFPT Γ-point phonons, permittivity and Born charges with their ground state (10 atoms, 98 k-points, 98-point k-mesh for the density and further k-points of its own for the field's response): 7 s on 16 vCPUs (AMD EPYC).", "pydefect, finite-size charge corrections, 11 runs: 2 to 3 s each on 4 vCPUs, summing to 27 s.", "Our DFT code, r²SCAN relaxation of a supercell's atoms, to compare its spins, 2 runs (80 atoms, 1 k-point): 62 s (3 steps) and 8.1 min (spin-polarised, 11 steps) on 4 vCPUs (Intel Xeon).", "Its runs, timed or not, include those on the perfect crystal, and any on an element, but not those behind its hull of competing phases."]}}